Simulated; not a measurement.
{"material": "amorphous Ga₀.₈Hf₀.₂O₁.₆ on GaN", "family": "amorphous insulators on GaN and silicon carbide", "design": {"channel": "GaN", "host": "Ga", "guest": "Hf", "share": 0.2, "nitrogen": 0}, "what": "one periodic stack of amorphous Ga₀.₈Hf₀.₂O₁.₆ and GaN(0001), with two interfaces", "formula": "Ga156Hf9H18N120O81", "method": "Quenched from the melt with the learned potential PET-MAD, and partly relaxed in r²SCAN with the channel's inner planes held. The barriers use this stack's line-up, HSE06 edges for the channel, and dielectric-dependent PBE0 edges for the vibrating glass. The channel is two mirrored halves, whose backs are capped with hydrogen and face each other across a gap.", "check_against_measurements": {"summary": "Barriers for holes were compared with 18 photoemission values from three groups, mostly of simple oxides on GaN. A change of insulator within one group's values was 0.63 eV off, against 1.03 eV for predicting no change, but among the metal oxides alone it was hardly better than predicting no change. Barriers for electrons failed the same check (1.6 eV off, no better than no change), and oxynitrides, the interface's own dipole and the other properties are unchecked.", "properties": {"barrier for holes": {"bar": "missed, with an error in a change of 0.63 eV, where 0.5 was allowed and predicting no change gives 1.03", "least_change_taken_as_resolved": "0.65 eV"}}, "failed": {"barrier for electrons": "an error in a change of 1.63 eV, against a bar of 0.50 and 1.60 for predicting no change"}}, "known_limit": "Against 12 measured cases on GaN and SiC, ten of this method's conduction edges were within about 0.8 eV, as often high as low. MgO's was about 3 eV too low, and that of an oxide of Al and Ti 1.5 eV too high. So a change in the barrier for electrons between insulators was no better than predicting none.", "caveats": ["By our own rule, a cell is partly crystallised if its cations' strongest Bragg peak is over half a perfect crystal's. Glassy ones have 0.15 to 0.4 of it, and some lie between.", "The hybrid's gaps of these glasses can miss those of real films by about 2 eV either way. Silica's is 9.9 eV against a measured 8.9 (Afanas'ev and Stesmans, 2000), and MgO's barriers on GaN are 2.3 eV for holes and 0.1 for electrons, against a measured 1.2 and 2.8 (Supardan and colleagues, 2019)."], "against_photoemission": "This very pair wasn't compared. In the check's Ga₂O₃ on GaN, the insulator's conduction edge over the channel's valence edge is 0.38 eV below one group's measured value, and the barrier for holes is within 0.1 eV of one group's measured value. This design may miss by another amount.", "quench_ps": 13.8, "partly_crystallised": false, "strongest_bragg_peak_of_the_cations": 0.238, "barriers_ev": {"electrons": 0.505, "holes": 1.416}, "r2scan_gap_at_one_k_point_ev": 2.342, "largest_force_left_ev_angstrom": 0.067, "structure_from_learned_potential": {"lattice_angstrom": [[9.567, 5.524, 0.0], [-9.567, 5.524, 0.0], [0.0, 0.0, 46.161]], "sites_fractional": [["Ga", 0.9996, 0.4973, 0.6059], ["Ga", 0.1675, 0.8287, 0.6081], ["Ga", 0.9959, 0.0006, 0.6073], ["Ga", 0.1667, 0.3278, 0.6089], ["Ga", 0.3332, 0.6579, 0.6073], ["Ga", 0.3269, 0.1586, 0.6086], ["Ga", 0.4991, 0.4972, 0.6088], ["Ga", 0.667, 0.8335, 0.6073], ["Ga", 0.4956, 0.9974, 0.6056], ["Ga", 0.6692, 0.3315, 0.6095], ["Ga", 0.8294, 0.6639, 0.6059], ["Ga", 0.8302, 0.1635, 0.608], ["N", 0.1682, 0.663, 0.5933], ["N", 0.3282, 0.9959, 0.5928], ["N", 0.165, 0.1633, 0.5933], ["N", 0.3331, 0.4928, 0.5936], ["N", 0.4978, 0.8287, 0.5944], ["N", 0.4992, 0.3288, 0.5966], ["N", 0.6623, 0.6642, 0.5935], ["N", 0.8295, 0.9984, 0.5928], ["N", 0.6658, 0.1665, 0.5936], ["N", 0.8316, 0.4971, 0.5934], ["N", 0.9994, 0.8319, 0.5952], ["N", 0.9999, 0.3292, 0.5948], ["Ga", 0.1673, 0.6667, 0.5514], ["Ga", 0.3323, 0.9997, 0.5512], ["Ga", 0.1668, 0.1666, 0.5516], ["Ga", 0.3333, 0.4986, 0.5516], ["Ga", 0.4997, 0.8325, 0.5517], ["Ga", 0.5, 0.3325, 0.5527], ["Ga", 0.6655, 0.6662, 0.5514], ["Ga", 0.8329, 0.0, 0.5512], ["Ga", 0.6671, 0.1674, 0.5516], ["Ga", 0.8326, 0.499, 0.5513], ["Ga", 0.0007, 0.8338, 0.552], ["Ga", 0.0004, 0.3322, 0.552], ["N", 0.0, 0.5, 0.5377], ["N", 0.1667, 0.8333, 0.5377], ["N", 0.0, 0.0, 0.5377], ["N", 0.1667, 0.3333, 0.5377], ["N", 0.3333, 0.6667, 0.5377], ["N", 0.3333, 0.1667, 0.5377], ["N", 0.5, 0.5, 0.5377], ["N", 0.6667, 0.8333, 0.5377], ["N", 0.5, 0.0, 0.5377], ["N", 0.6667, 0.3333, 0.5377], ["N", 0.8333, 0.6667, 0.5377], ["N", 0.8333, 0.1667, 0.5377], ["Ga", 0.0, 0.5, 0.4953], ["Ga", 0.1667, 0.8333, 0.4953], ["Ga", 0.0, 0.0, 0.4953], ["Ga", 0.1667, 0.3333, 0.4953], ["Ga", 0.3333, 0.6667, 0.4953], ["Ga", 0.3333, 0.1667, 0.4953], ["Ga", 0.5, 0.5, 0.4953], ["Ga", 0.6667, 0.8333, 0.4953], ["Ga", 0.5, 0.0, 0.4953], ["Ga", 0.6667, 0.3333, 0.4953], ["Ga", 0.8333, 0.6667, 0.4953], ["Ga", 0.8333, 0.1667, 0.4953], ["N", 0.1667, 0.6667, 0.4814], ["N", 0.3333, 1.0, 0.4814], ["N", 0.1667, 0.1667, 0.4814], ["N", 0.3333, 0.5, 0.4814], ["N", 0.5, 0.8333, 0.4814], ["N", 0.5, 0.3333, 0.4814], ["N", 0.6667, 0.6667, 0.4814], ["N", 0.8333, 1.0, 0.4814], ["N", 0.6667, 0.1667, 0.4814], ["N", 0.8333, 0.5, 0.4814], ["N", 0.0, 0.8333, 0.4814], ["N", 1.0, 0.3333, 0.4814], ["Ga", 0.1667, 0.6667, 0.439], ["Ga", 0.3333, 1.0, 0.439], ["Ga", 0.1667, 0.1667, 0.439], ["Ga", 0.3333, 0.5, 0.439], ["Ga", 0.5, 0.8333, 0.439], ["Ga", 0.5, 0.3333, 0.439], ["Ga", 0.6667, 0.6667, 0.439], ["Ga", 0.8333, 1.0, 0.439], ["Ga", 0.6667, 0.1667, 0.439], ["Ga", 0.8333, 0.5, 0.439], ["Ga", 0.0, 0.8333, 0.439], ["Ga", 1.0, 0.3333, 0.439], ["N", 0.0, 0.5, 0.4252], ["N", 0.1667, 0.8333, 0.4252], ["N", 0.0, 0.0, 0.4252], ["N", 0.1667, 0.3333, 0.4252], ["N", 0.3333, 0.6667, 0.4252], ["N", 0.3333, 0.1667, 0.4252], ["N", 0.5, 0.5, 0.4252], ["N", 0.6667, 0.8333, 0.4252], ["N", 0.5, 0.0, 0.4252], ["N", 0.6667, 0.3333, 0.4252], ["N", 0.8333, 0.6667, 0.4252], ["N", 0.8333, 0.1667, 0.4252], ["Ga", 0.0, 0.5, 0.3828], ["Ga", 0.1667, 0.8333, 0.3828], ["Ga", 0.0, 0.0, 0.3828], ["Ga", 0.1667, 0.3333, 0.3828], ["Ga", 0.3333, 0.6667, 0.3828], ["Ga", 0.3333, 0.1667, 0.3828], ["Ga", 0.5, 0.5, 0.3828], ["Ga", 0.6667, 0.8333, 0.3828], ["Ga", 0.5, 0.0, 0.3828], ["Ga", 0.6667, 0.3333, 0.3828], ["Ga", 0.8333, 0.6667, 0.3828], ["Ga", 0.8333, 0.1667, 0.3828], ["N", 0.1667, 0.6667, 0.3689], ["N", 0.3333, 1.0, 0.3689], ["N", 0.1667, 0.1667, 0.3689], ["N", 0.3333, 0.5, 0.3689], ["N", 0.5, 0.8333, 0.3689], ["N", 0.5, 0.3333, 0.3689], ["N", 0.6667, 0.6667, 0.3689], ["N", 0.8333, 1.0, 0.3689], ["N", 0.6667, 0.1667, 0.3689], ["N", 0.8333, 0.5, 0.3689], ["N", 0.0, 0.8333, 0.3689], ["N", 1.0, 0.3333, 0.3689], ["H", 0.3333, 1.0, 0.3468], ["H", 0.1667, 0.1667, 0.3468], ["H", 0.3333, 0.5, 0.3468], ["H", 0.5, 0.8333, 0.3468], ["H", 0.6667, 0.6667, 0.3468], ["H", 0.6667, 0.1667, 0.3468], ["H", 0.8333, 0.5, 0.3468], ["H", 0.0, 0.8333, 0.3468], ["H", 1.0, 0.3333, 0.3468], ["Ga", 0.0, 0.4982, 0.0024], ["Ga", 0.1615, 0.8268, 1.0], ["Ga", 0.9961, 0.9948, 0.0014], ["Ga", 0.1691, 0.3353, 0.9992], ["Ga", 0.3323, 0.6675, 0.0024], ["Ga", 0.3304, 0.1654, 0.9969], ["Ga", 0.4988, 0.4986, 0.9994], ["Ga", 0.6646, 0.8323, 0.9997], ["Ga", 0.4985, 0.0057, 0.0009], ["Ga", 0.6701, 0.3307, 0.0002], ["Ga", 0.8257, 0.6599, 0.0024], ["Ga", 0.8344, 0.1619, 0.001], ["N", 0.1646, 0.6644, 0.0152], ["N", 0.3267, 0.9982, 0.0131], ["N", 0.1651, 0.1646, 0.0126], ["N", 0.3345, 0.5012, 0.0144], ["N", 0.499, 0.8367, 0.0143], ["N", 0.5002, 0.3297, 0.0124], ["N", 0.6617, 0.6656, 0.0145], ["N", 0.8315, 0.9965, 0.0145], ["N", 0.6696, 0.1658, 0.0145], ["N", 0.832, 0.4959, 0.0148], ["N", 0.9963, 0.8288, 0.0144], ["N", 0.0007, 0.3303, 0.0142], ["Ga", 0.1666, 0.6669, 0.0569], ["Ga", 0.3322, 0.0001, 0.0556], ["Ga", 0.1673, 0.1668, 0.0555], ["Ga", 0.3337, 0.5, 0.0563], ["Ga", 0.5004, 0.8342, 0.0563], ["Ga", 0.4997, 0.3326, 0.0553], ["Ga", 0.6653, 0.6667, 0.0564], ["Ga", 0.8328, 0.9993, 0.0565], ["Ga", 0.6672, 0.1666, 0.0565], ["Ga", 0.8329, 0.4991, 0.0568], ["Ga", 1.0, 0.8329, 0.0565], ["Ga", 0.0006, 0.3327, 0.0563], ["N", 0.0, 0.5, 0.0701], ["N", 0.1667, 0.8333, 0.0701], ["N", 0.0, 0.0, 0.0701], ["N", 0.1667, 0.3333, 0.0701], ["N", 0.3333, 0.6667, 0.0701], ["N", 0.3333, 0.1667, 0.0701], ["N", 0.5, 0.5, 0.0701], ["N", 0.6667, 0.8333, 0.0701], ["N", 0.5, 0.0, 0.0701], ["N", 0.6667, 0.3333, 0.0701], ["N", 0.8333, 0.6667, 0.0701], ["N", 0.8333, 0.1667, 0.0701], ["Ga", 0.0, 0.5, 0.1125], ["Ga", 0.1667, 0.8333, 0.1125], ["Ga", 0.0, 0.0, 0.1125], ["Ga", 0.1667, 0.3333, 0.1125], ["Ga", 0.3333, 0.6667, 0.1125], ["Ga", 0.3333, 0.1667, 0.1125], ["Ga", 0.5, 0.5, 0.1125], ["Ga", 0.6667, 0.8333, 0.1125], ["Ga", 0.5, 0.0, 0.1125], ["Ga", 0.6667, 0.3333, 0.1125], ["Ga", 0.8333, 0.6667, 0.1125], ["Ga", 0.8333, 0.1667, 0.1125], ["N", 0.1667, 0.6667, 0.1264], ["N", 0.3333, 1.0, 0.1264], ["N", 0.1667, 0.1667, 0.1264], ["N", 0.3333, 0.5, 0.1264], ["N", 0.5, 0.8333, 0.1264], ["N", 0.5, 0.3333, 0.1264], ["N", 0.6667, 0.6667, 0.1264], ["N", 0.8333, 1.0, 0.1264], ["N", 0.6667, 0.1667, 0.1264], ["N", 0.8333, 0.5, 0.1264], ["N", 0.0, 0.8333, 0.1264], ["N", 1.0, 0.3333, 0.1264], ["Ga", 0.1667, 0.6667, 0.1688], ["Ga", 0.3333, 1.0, 0.1688], ["Ga", 0.1667, 0.1667, 0.1688], ["Ga", 0.3333, 0.5, 0.1688], ["Ga", 0.5, 0.8333, 0.1688], ["Ga", 0.5, 0.3333, 0.1688], ["Ga", 0.6667, 0.6667, 0.1688], ["Ga", 0.8333, 1.0, 0.1688], ["Ga", 0.6667, 0.1667, 0.1688], ["Ga", 0.8333, 0.5, 0.1688], ["Ga", 0.0, 0.8333, 0.1688], ["Ga", 1.0, 0.3333, 0.1688], ["N", 0.0, 0.5, 0.1827], ["N", 0.1667, 0.8333, 0.1827], ["N", 0.0, 0.0, 0.1827], ["N", 0.1667, 0.3333, 0.1827], ["N", 0.3333, 0.6667, 0.1827], ["N", 0.3333, 0.1667, 0.1827], ["N", 0.5, 0.5, 0.1827], ["N", 0.6667, 0.8333, 0.1827], ["N", 0.5, 0.0, 0.1827], ["N", 0.6667, 0.3333, 0.1827], ["N", 0.8333, 0.6667, 0.1827], ["N", 0.8333, 0.1667, 0.1827], ["Ga", 0.0, 0.5, 0.2251], ["Ga", 0.1667, 0.8333, 0.2251], ["Ga", 0.0, 0.0, 0.2251], ["Ga", 0.1667, 0.3333, 0.2251], ["Ga", 0.3333, 0.6667, 0.2251], ["Ga", 0.3333, 0.1667, 0.2251], ["Ga", 0.5, 0.5, 0.2251], ["Ga", 0.6667, 0.8333, 0.2251], ["Ga", 0.5, 0.0, 0.2251], ["Ga", 0.6667, 0.3333, 0.2251], ["Ga", 0.8333, 0.6667, 0.2251], ["Ga", 0.8333, 0.1667, 0.2251], ["N", 0.1667, 0.6667, 0.2389], ["N", 0.3333, 1.0, 0.2389], ["N", 0.1667, 0.1667, 0.2389], ["N", 0.3333, 0.5, 0.2389], ["N", 0.5, 0.8333, 0.2389], ["N", 0.5, 0.3333, 0.2389], ["N", 0.6667, 0.6667, 0.2389], ["N", 0.8333, 1.0, 0.2389], ["N", 0.6667, 0.1667, 0.2389], ["N", 0.8333, 0.5, 0.2389], ["N", 0.0, 0.8333, 0.2389], ["N", 1.0, 0.3333, 0.2389], ["H", 0.3333, 1.0, 0.261], ["H", 0.1667, 0.1667, 0.261], ["H", 0.3333, 0.5, 0.261], ["H", 0.5, 0.8333, 0.261], ["H", 0.6667, 0.6667, 0.261], ["H", 0.6667, 0.1667, 0.261], ["H", 0.8333, 0.5, 0.261], ["H", 0.0, 0.8333, 0.261], ["H", 1.0, 0.3333, 0.261], ["O", 0.1954, 0.8155, 0.6475], ["O", 0.1558, 0.7197, 0.7483], ["O", 0.3293, 0.6993, 0.9623], ["O", 0.4115, 0.1832, 0.853], ["O", 0.667, 0.0135, 0.6923], ["Ga", 0.8609, 0.3302, 0.9449], ["Hf", 0.3125, 0.9878, 0.8354], ["Ga", 0.6304, 0.8113, 0.9009], ["O", 0.2833, 0.0038, 0.7539], ["O", 0.4471, 0.7761, 0.7365], ["O", 0.0563, 0.6377, 0.9079], ["O", 0.6277, 0.787, 0.8598], ["Ga", 0.4913, 0.3379, 0.88], ["Ga", 0.9673, 0.8021, 0.9448], ["O", 0.4995, 0.0199, 0.9608], ["O", 0.2088, 0.3588, 0.9608], ["O", 0.6697, 0.5821, 0.8114], ["Ga", 0.5559, 0.6922, 0.7303], ["O", 0.7248, 0.8419, 0.7512], ["O", 0.9319, 0.0157, 0.6991], ["O", 0.5023, 0.1288, 0.6925], ["O", 0.3246, 0.6524, 0.8429], ["Ga", 0.6679, 0.671, 0.6642], ["O", 0.5027, 0.4997, 0.9597], ["Hf", 0.1373, 0.1218, 0.6752], ["O", 0.9901, 0.6617, 0.8032], ["O", 0.1584, 0.8195, 0.855], ["O", 0.3455, 0.1735, 0.9566], ["O", 0.6967, 0.7214, 0.7027], ["O", 0.2128, 0.4716, 0.7507], ["Ga", 0.2598, 0.6365, 0.7305], ["Ga", 0.5238, 0.2103, 0.9371], ["Ga", 0.0622, 0.1895, 0.8747], ["O", 0.4997, 0.0814, 0.8117], ["Ga", 0.6423, 0.1486, 0.6656], ["O", 0.098, 0.92, 0.9133], ["O", 0.8944, 0.1793, 0.8561], ["Ga", 0.1803, 0.649, 0.6617], ["Hf", 0.0035, 0.7593, 0.885], ["O", 0.287, 0.1184, 0.6476], ["Ga", 0.1546, 0.6413, 0.9422], ["O", 0.2019, 0.0342, 0.8042], ["Ga", 0.0497, 0.0524, 0.8184], ["O", 0.6537, 0.8531, 0.9605], ["Ga", 0.4726, 0.9954, 0.8945], ["O", 0.7934, 0.6323, 0.6453], ["Ga", 0.6513, 0.6349, 0.8494], ["O", 0.2185, 0.541, 0.9162], ["O", 0.5519, 0.6334, 0.9143], ["Hf", 0.5061, 0.9771, 0.7179], ["Ga", 0.0708, 0.4837, 0.889], ["O", 0.7815, 0.994, 0.9062], ["Ga", 0.603, 0.037, 0.7883], ["O", 0.8005, 0.1465, 0.6477], ["Ga", 0.7646, 0.9151, 0.7882], ["Hf", 0.1225, 0.8429, 0.7745], ["O", 0.8097, 0.6457, 0.9631], ["Ga", 0.6682, 0.5732, 0.933], ["O", 0.9149, 0.6272, 0.6947], ["O", 0.0666, 0.1524, 0.9143], ["O", 0.8381, 0.7215, 0.913], ["O", 0.5832, 0.081, 0.7529], ["Ga", 0.573, 0.2614, 0.8247], ["O", 0.156, 0.9656, 0.6913], ["O", 0.1165, 0.7801, 0.961], ["O", 0.2561, 0.2698, 0.7624], ["Ga", 0.3207, 0.4026, 0.7317], ["Ga", 0.4978, 0.8148, 0.8389], ["O", 0.6926, 0.3098, 0.9598], ["Ga", 0.3332, 0.9957, 0.6689], ["O", 0.0037, 0.521, 0.6457], ["O", 0.5036, 0.5184, 0.65], ["O", 0.9928, 0.5386, 0.8555], ["O", 0.6534, 0.3982, 0.8536], ["O", 0.2646, 0.2961, 0.6985], ["Ga", 0.497, 0.8585, 0.9503], ["O", 0.1569, 0.3846, 0.8678], ["O", 0.0794, 0.4498, 0.8067], ["Ga", 0.807, 0.0028, 0.6689], ["O", 0.9782, 0.0322, 0.6456], ["Ga", 0.2286, 0.1117, 0.9207], ["O", 0.1406, 0.6006, 0.6995], ["O", 0.9179, 0.3287, 0.9073], ["O", 0.3147, 0.862, 0.6983], ["O", 0.327, 0.3001, 0.9042], ["O", 0.5766, 0.8588, 0.8026], ["Ga", 0.5096, 0.4782, 0.7893], ["Ga", 0.3196, 0.4814, 0.8466], ["Hf", 0.3402, 0.457, 0.9303], ["O", 0.7062, 0.3384, 0.6505], ["O", 0.488, 0.0181, 0.6443], ["O", 0.792, 0.0986, 0.7944], ["O", 0.9677, 0.9618, 0.9612], ["Ga", 0.858, 0.8628, 0.7235], ["O", 0.3499, 0.4594, 0.8081], ["Ga", 0.3311, 0.4657, 0.6691], ["O", 0.3903, 0.5623, 0.7046], ["Hf", 0.8287, 0.5273, 0.8289], ["O", 0.8627, 0.1721, 0.9602], ["O", 0.5956, 0.3892, 0.9154], ["Hf", 0.1459, 0.6423, 0.8239], ["Ga", 0.1838, 0.3741, 0.7857], ["O", 0.0606, 0.2175, 0.8078], ["O", 0.4501, 0.9342, 0.8571], ["O", 0.6897, 0.8339, 0.6477], ["Ga", 0.9124, 0.2602, 0.8167], ["O", 0.5018, 0.5264, 0.7516], ["O", 0.9098, 0.8998, 0.8011], ["Ga", 0.7918, 0.1598, 0.8883], ["O", 0.6386, 0.1552, 0.9014], ["O", 0.005, 0.4877, 0.962], ["Ga", 0.8491, 0.5151, 0.6636], ["O", 0.3857, 0.0852, 0.9097], ["Hf", 0.097, 0.7726, 0.7093], ["Ga", 0.9077, 0.0576, 0.9374], ["O", 0.2655, 0.8276, 0.804], ["O", 0.1899, 0.3172, 0.6482], ["O", 0.4776, 0.491, 0.8623], ["O", 0.7804, 0.3295, 0.816], ["O", 0.4927, 0.302, 0.7918], ["O", 0.4834, 0.8473, 0.9104], ["O", 0.3128, 0.6152, 0.6471], ["Ga", 0.3303, 0.1616, 0.7733], ["O", 0.8342, 0.6778, 0.857], ["O", 0.0846, 0.0564, 0.8569], ["O", 0.9891, 0.8269, 0.7405]]}, "structure_after_r2scan": {"lattice_angstrom": [[9.567, 5.524, 0.0], [-9.567, 5.524, 0.0], [0.0, 0.0, 46.161]], "sites_fractional": [["Ga", 0.0003, 0.5002, 0.606], ["Ga", 0.1685, 0.8321, 0.608], ["Ga", 0.9974, 0.0044, 0.6074], ["Ga", 0.1681, 0.331, 0.6086], ["Ga", 0.3339, 0.6608, 0.6072], ["Ga", 0.3282, 0.1622, 0.6085], ["Ga", 0.5006, 0.5009, 0.6089], ["Ga", 0.6685, 0.837, 0.6074], ["Ga", 0.4967, 0.0008, 0.6058], ["Ga", 0.6703, 0.3344, 0.6095], ["Ga", 0.8302, 0.6669, 0.606], ["Ga", 0.8312, 0.1662, 0.6079], ["N", 0.169, 0.6659, 0.5933], ["N", 0.3294, 0.9989, 0.5928], ["N", 0.1662, 0.1663, 0.5931], ["N", 0.3347, 0.4963, 0.5935], ["N", 0.4989, 0.832, 0.5946], ["N", 0.5007, 0.3325, 0.5965], ["N", 0.6637, 0.6676, 0.5935], ["N", 0.8308, 0.0013, 0.5928], ["N", 0.6668, 0.1693, 0.5935], ["N", 0.8325, 0.5002, 0.5935], ["N", 0.0002, 0.8349, 0.5953], ["N", 0.0008, 0.3323, 0.5948], ["Ga", 0.1674, 0.6671, 0.5514], ["Ga", 0.3324, 0.0001, 0.5513], ["Ga", 0.1669, 0.1669, 0.5516], ["Ga", 0.3335, 0.4991, 0.5516], ["Ga", 0.4999, 0.833, 0.5518], ["Ga", 0.5001, 0.333, 0.5528], ["Ga", 0.6656, 0.6667, 0.5515], ["Ga", 0.833, 0.0004, 0.5512], ["Ga", 0.6672, 0.1677, 0.5516], ["Ga", 0.8327, 0.4994, 0.5514], ["Ga", 0.0007, 0.8342, 0.5521], ["Ga", 0.0004, 0.3327, 0.552], ["N", 0.0, 0.5, 0.5377], ["N", 0.1667, 0.8333, 0.5377], ["N", 0.0, 0.0, 0.5377], ["N", 0.1667, 0.3333, 0.5377], ["N", 0.3333, 0.6667, 0.5377], ["N", 0.3333, 0.1667, 0.5377], ["N", 0.5, 0.5, 0.5377], ["N", 0.6667, 0.8333, 0.5377], ["N", 0.5, 0.0, 0.5377], ["N", 0.6667, 0.3333, 0.5377], ["N", 0.8333, 0.6667, 0.5377], ["N", 0.8333, 0.1667, 0.5377], ["Ga", 0.0, 0.5, 0.4953], ["Ga", 0.1667, 0.8333, 0.4953], ["Ga", 0.0, 0.0, 0.4953], ["Ga", 0.1667, 0.3333, 0.4953], ["Ga", 0.3333, 0.6667, 0.4953], ["Ga", 0.3333, 0.1667, 0.4953], ["Ga", 0.5, 0.5, 0.4953], ["Ga", 0.6667, 0.8333, 0.4953], ["Ga", 0.5, 0.0, 0.4953], ["Ga", 0.6667, 0.3333, 0.4953], ["Ga", 0.8333, 0.6667, 0.4953], ["Ga", 0.8333, 0.1667, 0.4953], ["N", 0.1667, 0.6667, 0.4814], ["N", 0.3333, 1.0, 0.4814], ["N", 0.1667, 0.1667, 0.4814], ["N", 0.3333, 0.5, 0.4814], ["N", 0.5, 0.8333, 0.4814], ["N", 0.5, 0.3333, 0.4814], ["N", 0.6667, 0.6667, 0.4814], ["N", 0.8333, 1.0, 0.4814], ["N", 0.6667, 0.1667, 0.4814], ["N", 0.8333, 0.5, 0.4814], ["N", 0.0, 0.8333, 0.4814], ["N", 1.0, 0.3333, 0.4814], ["Ga", 0.1667, 0.6667, 0.439], ["Ga", 0.3333, 1.0, 0.439], ["Ga", 0.1667, 0.1667, 0.439], ["Ga", 0.3333, 0.5, 0.439], ["Ga", 0.5, 0.8333, 0.439], ["Ga", 0.5, 0.3333, 0.439], ["Ga", 0.6667, 0.6667, 0.439], ["Ga", 0.8333, 1.0, 0.439], ["Ga", 0.6667, 0.1667, 0.439], ["Ga", 0.8333, 0.5, 0.439], ["Ga", 0.0, 0.8333, 0.439], ["Ga", 1.0, 0.3333, 0.439], ["N", 0.0, 0.5, 0.4252], ["N", 0.1667, 0.8333, 0.4252], ["N", 0.0, 0.0, 0.4252], ["N", 0.1667, 0.3333, 0.4252], ["N", 0.3333, 0.6667, 0.4252], ["N", 0.3333, 0.1667, 0.4252], ["N", 0.5, 0.5, 0.4252], ["N", 0.6667, 0.8333, 0.4252], ["N", 0.5, 0.0, 0.4252], ["N", 0.6667, 0.3333, 0.4252], ["N", 0.8333, 0.6667, 0.4252], ["N", 0.8333, 0.1667, 0.4252], ["Ga", 0.0, 0.5, 0.3828], ["Ga", 0.1667, 0.8333, 0.3828], ["Ga", 0.0, 0.0, 0.3828], ["Ga", 0.1667, 0.3333, 0.3828], ["Ga", 0.3333, 0.6667, 0.3828], ["Ga", 0.3333, 0.1667, 0.3828], ["Ga", 0.5, 0.5, 0.3828], ["Ga", 0.6667, 0.8333, 0.3828], ["Ga", 0.5, 0.0, 0.3828], ["Ga", 0.6667, 0.3333, 0.3828], ["Ga", 0.8333, 0.6667, 0.3828], ["Ga", 0.8333, 0.1667, 0.3828], ["N", 0.1667, 0.6667, 0.3689], ["N", 0.3333, 1.0, 0.3689], ["N", 0.1667, 0.1667, 0.3689], ["N", 0.3333, 0.5, 0.3689], ["N", 0.5, 0.8333, 0.3689], ["N", 0.5, 0.3333, 0.3689], ["N", 0.6667, 0.6667, 0.3689], ["N", 0.8333, 1.0, 0.3689], ["N", 0.6667, 0.1667, 0.3689], ["N", 0.8333, 0.5, 0.3689], ["N", 0.0, 0.8333, 0.3689], ["N", 1.0, 0.3333, 0.3689], ["H", 0.3333, 1.0, 0.3468], ["H", 0.1667, 0.1667, 0.3468], ["H", 0.3333, 0.5, 0.3468], ["H", 0.5, 0.8333, 0.3468], ["H", 0.6667, 0.6667, 0.3468], ["H", 0.6667, 0.1667, 0.3468], ["H", 0.8333, 0.5, 0.3468], ["H", 0.0, 0.8333, 0.3468], ["H", 1.0, 0.3333, 0.3468], ["Ga", 0.0019, 0.5003, 0.0022], ["Ga", 0.1637, 0.8295, 0.9999], ["Ga", 0.9983, 0.9973, 0.001], ["Ga", 0.1718, 0.3379, 0.9989], ["Ga", 0.3348, 0.6701, 0.0024], ["Ga", 0.3331, 0.1683, 0.9964], ["Ga", 0.5015, 0.5013, 0.9994], ["Ga", 0.6665, 0.8347, 0.9996], ["Ga", 0.5002, 0.0077, 0.0006], ["Ga", 0.6719, 0.3329, 1.0], ["Ga", 0.8284, 0.663, 0.0021], ["Ga", 0.8366, 0.1644, 0.0006], ["N", 0.1667, 0.6667, 0.0151], ["N", 0.3289, 0.0009, 0.0129], ["N", 0.1675, 0.1669, 0.0123], ["N", 0.3369, 0.5035, 0.0143], ["N", 0.5013, 0.839, 0.0143], ["N", 0.5023, 0.3319, 0.0123], ["N", 0.6643, 0.6682, 0.0145], ["N", 0.834, 0.9991, 0.0143], ["N", 0.6716, 0.1679, 0.0143], ["N", 0.8339, 0.4985, 0.0146], ["N", 0.9986, 0.8315, 0.0143], ["N", 0.003, 0.3325, 0.014], ["Ga", 0.1668, 0.6671, 0.0569], ["Ga", 0.3324, 0.0005, 0.0555], ["Ga", 0.1675, 0.1671, 0.0553], ["Ga", 0.334, 0.5003, 0.0562], ["Ga", 0.5007, 0.8345, 0.0563], ["Ga", 0.5, 0.3328, 0.0553], ["Ga", 0.6656, 0.667, 0.0563], ["Ga", 0.8331, 0.9997, 0.0564], ["Ga", 0.6675, 0.1668, 0.0564], ["Ga", 0.833, 0.4994, 0.0567], ["Ga", 0.0001, 0.8333, 0.0564], ["Ga", 0.0009, 0.3329, 0.0562], ["N", 0.0, 0.5, 0.0701], ["N", 0.1667, 0.8333, 0.0701], ["N", 0.0, 0.0, 0.0701], ["N", 0.1667, 0.3333, 0.0701], ["N", 0.3333, 0.6667, 0.0701], ["N", 0.3333, 0.1667, 0.0701], ["N", 0.5, 0.5, 0.0701], ["N", 0.6667, 0.8333, 0.0701], ["N", 0.5, 0.0, 0.0701], ["N", 0.6667, 0.3333, 0.0701], ["N", 0.8333, 0.6667, 0.0701], ["N", 0.8333, 0.1667, 0.0701], ["Ga", 0.0, 0.5, 0.1125], ["Ga", 0.1667, 0.8333, 0.1125], ["Ga", 0.0, 0.0, 0.1125], ["Ga", 0.1667, 0.3333, 0.1125], ["Ga", 0.3333, 0.6667, 0.1125], ["Ga", 0.3333, 0.1667, 0.1125], ["Ga", 0.5, 0.5, 0.1125], ["Ga", 0.6667, 0.8333, 0.1125], ["Ga", 0.5, 0.0, 0.1125], ["Ga", 0.6667, 0.3333, 0.1125], ["Ga", 0.8333, 0.6667, 0.1125], ["Ga", 0.8333, 0.1667, 0.1125], ["N", 0.1667, 0.6667, 0.1264], ["N", 0.3333, 1.0, 0.1264], ["N", 0.1667, 0.1667, 0.1264], ["N", 0.3333, 0.5, 0.1264], ["N", 0.5, 0.8333, 0.1264], ["N", 0.5, 0.3333, 0.1264], ["N", 0.6667, 0.6667, 0.1264], ["N", 0.8333, 1.0, 0.1264], ["N", 0.6667, 0.1667, 0.1264], ["N", 0.8333, 0.5, 0.1264], ["N", 0.0, 0.8333, 0.1264], ["N", 1.0, 0.3333, 0.1264], ["Ga", 0.1667, 0.6667, 0.1688], ["Ga", 0.3333, 1.0, 0.1688], ["Ga", 0.1667, 0.1667, 0.1688], ["Ga", 0.3333, 0.5, 0.1688], ["Ga", 0.5, 0.8333, 0.1688], ["Ga", 0.5, 0.3333, 0.1688], ["Ga", 0.6667, 0.6667, 0.1688], ["Ga", 0.8333, 1.0, 0.1688], ["Ga", 0.6667, 0.1667, 0.1688], ["Ga", 0.8333, 0.5, 0.1688], ["Ga", 0.0, 0.8333, 0.1688], ["Ga", 1.0, 0.3333, 0.1688], ["N", 0.0, 0.5, 0.1827], ["N", 0.1667, 0.8333, 0.1827], ["N", 0.0, 0.0, 0.1827], ["N", 0.1667, 0.3333, 0.1827], ["N", 0.3333, 0.6667, 0.1827], ["N", 0.3333, 0.1667, 0.1827], ["N", 0.5, 0.5, 0.1827], ["N", 0.6667, 0.8333, 0.1827], ["N", 0.5, 0.0, 0.1827], ["N", 0.6667, 0.3333, 0.1827], ["N", 0.8333, 0.6667, 0.1827], ["N", 0.8333, 0.1667, 0.1827], ["Ga", 0.0, 0.5, 0.2251], ["Ga", 0.1667, 0.8333, 0.2251], ["Ga", 0.0, 0.0, 0.2251], ["Ga", 0.1667, 0.3333, 0.2251], ["Ga", 0.3333, 0.6667, 0.2251], ["Ga", 0.3333, 0.1667, 0.2251], ["Ga", 0.5, 0.5, 0.2251], ["Ga", 0.6667, 0.8333, 0.2251], ["Ga", 0.5, 0.0, 0.2251], ["Ga", 0.6667, 0.3333, 0.2251], ["Ga", 0.8333, 0.6667, 0.2251], ["Ga", 0.8333, 0.1667, 0.2251], ["N", 0.1667, 0.6667, 0.2389], ["N", 0.3333, 1.0, 0.2389], ["N", 0.1667, 0.1667, 0.2389], ["N", 0.3333, 0.5, 0.2389], ["N", 0.5, 0.8333, 0.2389], ["N", 0.5, 0.3333, 0.2389], ["N", 0.6667, 0.6667, 0.2389], ["N", 0.8333, 1.0, 0.2389], ["N", 0.6667, 0.1667, 0.2389], ["N", 0.8333, 0.5, 0.2389], ["N", 0.0, 0.8333, 0.2389], ["N", 1.0, 0.3333, 0.2389], ["H", 0.3333, 1.0, 0.261], ["H", 0.1667, 0.1667, 0.261], ["H", 0.3333, 0.5, 0.261], ["H", 0.5, 0.8333, 0.261], ["H", 0.6667, 0.6667, 0.261], ["H", 0.6667, 0.1667, 0.261], ["H", 0.8333, 0.5, 0.261], ["H", 0.0, 0.8333, 0.261], ["H", 1.0, 0.3333, 0.261], ["O", 0.1973, 0.8221, 0.6475], ["O", 0.1656, 0.7379, 0.748], ["O", 0.3339, 0.7033, 0.9624], ["O", 0.4268, 0.2044, 0.8528], ["O", 0.6675, 0.0221, 0.6925], ["Ga", 0.8648, 0.3357, 0.9446], ["Hf", 0.3245, 0.0094, 0.8353], ["Ga", 0.6355, 0.8201, 0.9006], ["O", 0.2994, 0.0234, 0.7531], ["O", 0.4544, 0.7921, 0.7363], ["O", 0.0656, 0.6454, 0.908], ["O", 0.6359, 0.8009, 0.8596], ["Ga", 0.5001, 0.3563, 0.8794], ["Ga", 0.9748, 0.8095, 0.9439], ["O", 0.5013, 0.0225, 0.9607], ["O", 0.2136, 0.3631, 0.9606], ["O", 0.6803, 0.605, 0.8103], ["Ga", 0.5645, 0.7098, 0.7302], ["O", 0.7336, 0.8592, 0.7512], ["O", 0.9362, 0.0299, 0.699], ["O", 0.5044, 0.1406, 0.6924], ["O", 0.3352, 0.672, 0.8426], ["Ga", 0.6704, 0.6786, 0.6646], ["O", 0.5087, 0.5065, 0.9598], ["Hf", 0.1395, 0.1331, 0.675], ["O", 0.0033, 0.6837, 0.8024], ["O", 0.1721, 0.8399, 0.8551], ["O", 0.3509, 0.1808, 0.9561], ["O", 0.705, 0.7366, 0.7027], ["O", 0.2208, 0.4888, 0.7501], ["Ga", 0.2676, 0.6538, 0.73], ["Ga", 0.5294, 0.2223, 0.9362], ["Ga", 0.0739, 0.2077, 0.8743], ["O", 0.5104, 0.1018, 0.8112], ["Ga", 0.6444, 0.156, 0.6659], ["O", 0.1042, 0.9271, 0.9124], ["O", 0.9043, 0.1949, 0.8559], ["Ga", 0.1808, 0.6555, 0.6616], ["Hf", 0.0108, 0.7631, 0.884], ["O", 0.2889, 0.1261, 0.6475], ["Ga", 0.1599, 0.6468, 0.9425], ["O", 0.2163, 0.0553, 0.8033], ["Ga", 0.0658, 0.0769, 0.8172], ["O", 0.6566, 0.8576, 0.9604], ["Ga", 0.48, 0.0055, 0.8947], ["O", 0.7939, 0.6375, 0.6455], ["Ga", 0.6608, 0.6495, 0.8489], ["O", 0.2258, 0.5476, 0.9165], ["O", 0.5592, 0.643, 0.9144], ["Hf", 0.5091, 0.9924, 0.7186], ["Ga", 0.079, 0.4952, 0.8891], ["O", 0.788, 0.0022, 0.9058], ["Ga", 0.6139, 0.0557, 0.7883], ["O", 0.8005, 0.1512, 0.6475], ["Ga", 0.7766, 0.9353, 0.7881], ["Hf", 0.1357, 0.8634, 0.7739], ["O", 0.8158, 0.6555, 0.9628], ["Ga", 0.6756, 0.583, 0.9329], ["O", 0.9169, 0.6352, 0.6947], ["O", 0.0723, 0.1607, 0.9134], ["O", 0.846, 0.724, 0.9122], ["O", 0.5976, 0.0997, 0.7527], ["Ga", 0.5858, 0.2825, 0.8245], ["O", 0.1573, 0.975, 0.6906], ["O", 0.1215, 0.7858, 0.9608], ["O", 0.2695, 0.2894, 0.7622], ["Ga", 0.3296, 0.4195, 0.7312], ["Ga", 0.5093, 0.8329, 0.8386], ["O", 0.6961, 0.3152, 0.9595], ["Ga", 0.3353, 0.0048, 0.669], ["O", 0.0043, 0.5281, 0.6457], ["O", 0.506, 0.5275, 0.6499], ["O", 0.0008, 0.5644, 0.8557], ["O", 0.665, 0.4246, 0.8528], ["O", 0.2671, 0.3099, 0.6983], ["Ga", 0.5005, 0.863, 0.95], ["O", 0.164, 0.4026, 0.8668], ["O", 0.0899, 0.4722, 0.8071], ["Ga", 0.8077, 0.0104, 0.6691], ["O", 0.9813, 0.0403, 0.6455], ["Ga", 0.2347, 0.1197, 0.9197], ["O", 0.1444, 0.6117, 0.6995], ["O", 0.9247, 0.3391, 0.907], ["O", 0.3176, 0.873, 0.6985], ["O", 0.3331, 0.3111, 0.9037], ["O", 0.5883, 0.8776, 0.8024], ["Ga", 0.5194, 0.4976, 0.7887], ["Ga", 0.3286, 0.5007, 0.8462], ["Hf", 0.347, 0.4652, 0.9306], ["O", 0.7084, 0.3444, 0.6504], ["O", 0.4898, 0.0274, 0.6442], ["O", 0.8026, 0.1184, 0.7945], ["O", 0.9733, 0.9684, 0.9605], ["Ga", 0.8661, 0.8786, 0.7238], ["O", 0.3604, 0.4806, 0.8077], ["Ga", 0.3337, 0.4742, 0.6691], ["O", 0.3987, 0.5776, 0.704], ["Hf", 0.8395, 0.5503, 0.8271], ["O", 0.8674, 0.1779, 0.9598], ["O", 0.6026, 0.4, 0.9148], ["Hf", 0.1578, 0.6655, 0.8244], ["Ga", 0.1948, 0.3965, 0.7853], ["O", 0.0712, 0.2393, 0.8066], ["O", 0.4636, 0.954, 0.8567], ["O", 0.6929, 0.841, 0.6477], ["Ga", 0.9235, 0.2803, 0.8165], ["O", 0.5107, 0.5445, 0.7511], ["O", 0.9256, 0.9243, 0.8001], ["Ga", 0.7997, 0.1691, 0.8882], ["O", 0.6468, 0.1635, 0.9022], ["O", 0.0085, 0.4928, 0.9619], ["Ga", 0.8501, 0.5212, 0.6639], ["O", 0.3924, 0.0958, 0.9088], ["Hf", 0.0993, 0.783, 0.7088], ["Ga", 0.9152, 0.0662, 0.9369], ["O", 0.2776, 0.8486, 0.804], ["O", 0.1931, 0.3244, 0.6478], ["O", 0.4851, 0.5081, 0.8618], ["O", 0.792, 0.3507, 0.816], ["O", 0.5061, 0.3234, 0.7915], ["O", 0.4881, 0.855, 0.91], ["O", 0.3118, 0.6197, 0.6469], ["Ga", 0.3457, 0.1816, 0.7727], ["O", 0.8472, 0.7009, 0.8554], ["O", 0.1096, 0.0872, 0.8554], ["O", 0.9986, 0.8433, 0.7402]]}, "definitions": "The barrier for holes is the channel's valence edge less the insulator's, and that for electrons is the insulator's conduction edge less the channel's. By our own rule, the glass's valence edge passes over one filled level for every 20 anions, which in oxides usually puts it 0.2 to 0.7 eV under the highest, and with nitrogen can put it further. Its conduction edge passes over up to as many empty levels that are spread over fewer than ten atoms.", "run_times": ["r²SCAN and HSE06 on the channel's crystal (4 atoms): 11 s on 16 vCPUs (Intel Xeon).", "melt, quench and vibrations of the glass with PET-MAD, 6 runs (117 atoms): 2,492 to 3,789 s each on 4 vCPUs (AMD EPYC).", "r²SCAN relaxation of the glass in the DFT code, 6 runs (117 atoms): 137 to 521 s each on 16 vCPUs (AMD EPYC, Intel Xeon).", "levels of the glass in the DFT code, once with HSE06 and twice with dielectric-dependent PBE0, 6 runs (117 atoms): 489 to 868 s each on 16 vCPUs (AMD EPYC).", "melt and quench of the insulator on the channel with PET-MAD, 10 runs (294 atoms): 1,114 to 2,622 s each on 16 vCPUs (AMD EPYC).", "r²SCAN relaxation of the stack in the DFT code, 10 runs (384 atoms): 369 to 1,720 s each on 16 vCPUs (AMD EPYC, Intel Xeon)."]}